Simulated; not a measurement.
{"formula": "NbFeB2", "space_group": "Pnma", "property": "altermagnetism and spin splitting", "method": {"name": "r²SCAN", "program": "The DFT code and BoltzTraP2 26.3.1", "known_error": "Its classing of a given order agreed with a second analysis for all 137 antiferromagnets in our tests, and r²SCAN overstated the largest splitting by 40% in the one metal that we set against photoemission (Yang et al., arXiv:2405.12575)."}, "notes": ["The remaining notes are on the crystal's structure and ground state.", "r²SCAN puts the magnetic metals Cr, Fe and Co too low in energy beside many of their compounds, so one that has been made can seem unstable, most of all where that element is among its competing phases.", "r²SCAN can give a metal moments that are too large, or that the real one lacks, and can choose the wrong order."], "values": {"is_altermagnet": true, "largest_spin_moment_within_a_sphere_μB": 2.15, "wave_type": "d", "mean_splitting_in_the_top_1_eV_of_filled_states_eV": 0.079, "mean_splitting_in_the_bottom_1_eV_of_empty_states_eV": 0.069, "largest_splitting_in_those_filled_states_eV": 0.409, "largest_spin_polarisation_of_a_current_percent": null, "is_clearly_below_other_sorts_of_order": null, "best_other_order_less_best_altermagnet_meV_per_magnetic_atom": 55}, "structure": {"cell": {"a": 6.159, "b": 3.077, "c": 8.272}, "sites": [["Nb", "4c", 0.1352, 0.25, 0.1345], ["Fe", "4c", 0.4911, 0.25, 0.891], ["B", "4c", 0.165, 0.25, 0.8308], ["B", "4c", 0.2493, 0.25, 0.4231]], "relaxed_in": "r²SCAN", "starting_structure": "a calculated one, made by putting other elements into a structure from the Materials Project or the Crystallography Open Database and relaxing it with the learned potential PET-OMat"}, "ground_state": {"method": "r²SCAN", "program": "dft", "energy_above_hull_meV_per_atom": 12, "magnetic_order": "antiferromagnetic"}, "notes_on_the_results": {"notes": ["In the calculated order, spins are parallel out to 3.08 Å, and opposed in all of the Fe–Fe pairs at 3.86 Å and in all at 4.94 Å. The real crystal's pattern can be another.", "It is an altermagnet, of d-wave type. No translation or inversion takes one spin's atoms to the other's, but a twofold screw rotation does. So the two spins' bands are split, with a sign that changes across two surfaces through Γ. Of the orders that were searched, the best that isn't an altermagnet lies 74 meV per Fe higher. That compares the best order of each sort on the structure and k-points of the search's rougher runs, and so leaves out what each gains by relaxing. An order that alternates from cell to cell is no altermagnet. For each of the 7 distinct ways to double the cell, the one that is most like this order was also run, with no atom moved from this order's own relaxed structure. The lowest of those, which alternates across the (001) planes, lies 55 meV per Fe higher. The energy that is given for the best other order counts the lowest of the doubled cells too.", "The splittings leave out spin–orbit coupling, and are between each band and the same band of the other spin at its k-point. A mean splitting is over a mesh of 1,009 k-points that is skewed to keep off the planes where symmetry allows no splitting. The largest splitting found in the top 1 eV of the filled states is 0.41 eV, between −1.16 and −0.75 eV from the Fermi level, at a point near k = (0.19, 0.28, 0.3). Bands are paired in order of energy, which understates a splitting where they cross. By BoltzTraP2, at 300 K and with one relaxation time for both spins, a current is polarised by 2% at most, which is less than the k-mesh resolves. Here k is in the reciprocal axes of the conventional cell."]}, "run_times": {"this_property": ["r²SCAN single point with band energies (16 atoms, 560 k-points, bands at 504 k-points, spin-polarised): 38 s on 16 vCPUs (AMD EPYC).", "BoltzTraP2, band interpolation and Boltzmann transport for one spin (16 atoms, 7 bands, 349 irreducible k-points): 4 s on 16 vCPUs (AMD EPYC).", "r²SCAN single point, 8 runs (spin-polarised): from 16 s (16 atoms, 288 k-points) to 45 s (32 atoms, 144 k-points) on 16 vCPUs, summing to 3.6 min.", "Together these used 69 vCPU-minutes."]}}